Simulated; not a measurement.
{"molecule": "RuO2H2", "what": "The cross section and rate for the ionisation of dihydridodioxoruthenium by electrons, with its polarisability, in the gas", "formula": "H2O2Ru", "about": "Each species is calculated as one molecule in vacuum, in its lowest form found. Molecules are chosen to fill series, and some have never been made.", "series": ["The ions of MO2H2, in the gas", "The ions of RuO2X2, in the gas", "The ions of RuOₙH2, in the gas", "The ions of RuO2Hₙ, in the gas"], "method": {"structure": "The lowest form found of the neutral, a singlet, from starts that the learned potential OrbMol-v2 proposed. It was relaxed in ωB97X-D3(BJ), in PySCF.", "cross_section": "The binary-encounter-Bethe (BEB) model of Kim and Rudd (Phys. Rev. A 50, 3954), a formula with no fitted constant, on the binding and kinetic energies of Hartree–Fock orbitals from PySCF 2.15.1. Those are in def2-TZVP. The level with the largest share (84%) of the orbital that ωB97X-D3(BJ)'s ion lacks is moved to ωB97M-V's vertical ionisation energy, as is any that lies above that, and the others keep Hartree–Fock's energies, which are often too deep. The rates depend strongly on those levels, so they're rougher than the peak. It's the total over all the ions that a collision gives, but leaves out excitation followed by autoionisation. Orbitals of like energies are listed together. Atoms beyond Ne have that basis uncontracted, and SBKJC core potentials, after Huo and Kim (Chem. Phys. Lett. 319, 576). Ionisation from those cores is left out.", "on_G₀W₀'s_levels": "The same sum, on ωB97X-D3(BJ)'s orbitals in that basis, with their binding energies from PySCF's G₀W₀ (density-fitted, by analytic continuation), and with no level moved. Each estimates a band of the photoelectron spectrum, without spin–orbit coupling, though beyond about 20 eV a real band often breaks up into satellites. Levels that DFT puts deeper than 40 eV only keep DFT's energies, and are marked so. A level's make-up is Löwdin's, in the free atoms' orbitals.", "dipole_and_polarisability": "ωB97M-V without its VV10 term, in PySCF, with all electrons in x2c-TZVPPall and diffuse functions. The polarisability is the electronic part alone, from the dipole in small static fields."}, "checks_against_measurements": ["On 1 measured peak cross section of a transition metal's compound, BEB on Hartree–Fock's levels is off by 0.30 Å² (2.0%), but that is too few to judge. BEB on G₀W₀'s levels is off by 9.7%.", "The rates, and the cross sections away from the peak, aren't checked.", "On 23 measured first photoelectron bands of transition metals' compounds (mostly closed shells), G₀W₀ is off by a mean of 0.25 eV (2.6%) and at most 0.7 eV, which passes the limit of 5% that was set beforehand. Their deeper levels aren't checked.", "On 16 measured polarisabilities (of hydrides, halides, three metallocenes and OsO4), ωB97M-V is off by a mean of 0.31 Å³ (3.6%), which passes the limit of 6% that was set beforehand, as do its trends. It had no case like this one, so this counts as unchecked."], "doubts": ["Some of these results are doubtful; see the notes after them."], "vertical_ionisation_energy_eV": {"ωB97M-V": 11.21, "PBE0-D3(BJ)": 11.06, "r²SCAN-D4": 10.83, "B2GP-PLYP-D3(BJ)": 12.17, "CCSD(T)": 10.99}, "Hartree–Fock_orbitals_[binding_eV,kinetic_eV,electrons]": [[12.9, 62.8, 2, "moved to the ionisation energy"], [13.2, 51.1, 2], [14.3, 29.5, 2], [14.3, 68.3, 2], [16.4, 49.3, 2], [16.4, 67.7, 2], [16.9, 56.1, 2], [17.8, 63.2, 2], [19.1, 64.0, 2], [34.6, 85.8, 2], [36.0, 81.0, 2], [65.4, 60.2, 6], [92.9, 37.6, 2], [561.7, 794.7, 4]], "BEB_cross_section_Å²": {"12 eV": 0.0506, "15 eV": 0.404, "20 eV": 1.75, "30 eV": 4.16, "50 eV": 6.38, "70 eV": 7.11, "100 eV": 7.31, "200 eV": 6.32, "500 eV": 3.98, "1000 eV": 2.49}, "its_peak": {"eV": 94, "Å²": 7.32}, "BEB_rate_coefficient_for_Maxwellian_electrons_m³_per_s": {"kT = 2 eV": {"value": 6.2e-17, "with_the_methods'_highest_and_lowest_ionisation_energies": [4.7e-17, 7.2e-17]}, "kT = 3 eV": {"value": 7.1e-16, "with_the_methods'_highest_and_lowest_ionisation_energies": [6.1e-16, 7.7e-16]}, "kT = 5 eV": {"value": 6.2e-15, "with_the_methods'_highest_and_lowest_ionisation_energies": [5.6e-15, 6.4e-15]}, "kT = 10 eV": {"value": 4e-14, "with_the_methods'_highest_and_lowest_ionisation_energies": [3.8e-14, 4.1e-14]}}, "on_G₀W₀'s_levels": {"G₀W₀_levels_[binding_eV,kinetic_eV,electrons,make-up]": [[11.0, 66.6, 2, "51% Ru 4d, 44% O 2p"], [12.5, 70.0, 2, "97% O 2p"], [12.6, 53.8, 2, "80% O 2p"], [13.1, 28.2, 2, "62% H 1s, 23% O 2p"], [13.7, 64.6, 2, "48% O 2p, 47% Ru 4d"], [14.7, 51.2, 2, "65% Ru 4d, 22% H 1s"], [15.6, 61.9, 4, "52% O 2p, 44% Ru 4d"], [16.5, 64.5, 2, "46% O 2p, 38% Ru 4d"], [28.9, 87.4, 2, "90% O 2s"], [30.1, 82.5, 2, "79% O 2s"], [56.7, 60.6, 4, "98% Ru 4p", "DFT's"], [58.4, 59.5, 2, "94% Ru 4p", "DFT's"], [80.7, 37.6, 2, "95% Ru 4s", "DFT's"], [525.0, 793.9, 4, "100% O 1s", "DFT's"]], "BEB_cross_section_Å²": {"12 eV": 0.0626, "15 eV": 0.716, "20 eV": 2.58, "30 eV": 5.26, "50 eV": 7.67, "70 eV": 8.43, "100 eV": 8.56, "200 eV": 7.29, "500 eV": 4.55, "1000 eV": 2.82}, "its_peak": {"eV": 90, "Å²": 8.59}, "BEB_rate_coefficient_for_Maxwellian_electrons_m³_per_s": {"kT = 2 eV": 1e-16, "kT = 3 eV": 1.1e-15, "kT = 5 eV": 8.7e-15, "kT = 10 eV": 5.2e-14}, "agreement": "Its first level, at 11.02 eV, is 2% below ωB97M-V's vertical ionisation energy. Its peak is 17% above that on Hartree–Fock's levels, and its rate at kT = 3 eV is 53% above theirs."}, "in_ωB97M-V": {"dipole_moment_D": 0.86, "mean_polarisability_Å³": 6.53}, "atoms_in_ωB97X-D3(BJ)_Å": "Ru 0.000 0.000 0.000; O 0.300 -1.478 -0.657; O 0.631 1.518 -0.062; H -0.334 -0.263 1.511; H -1.558 0.183 -0.054", "notes_on_the_results": {"doubts": ["The double hybrid lies 0.96 eV outside the other functionals' range for the vertical ionisation energy. Either side may be wrong, as where one determinant describes a species badly.", "In the reference determinant of B2GP-PLYP-D3(BJ), RuO2H2⁺ at the neutral's structure is a mixture of spins (⟨S²⟩ is 0.99, against 0.75 for a pure doublet), which makes B2GP-PLYP-D3(BJ) less sure."]}, "run_times": ["ωB97X-D3(BJ) relaxations of a neutral species, with its vibrations, and its single points in four functionals and with spin–orbit coupling, and its ions at that structure, its Hartree–Fock orbitals and its dipole in small fields, in PySCF (5 atoms): 465 s on 4 vCPUs (AMD EPYC).", "a repeat of a neutral's Hartree–Fock orbitals, in PySCF (5 atoms): 8 s on 16 vCPUs (AMD EPYC).", "ωB97X-D3(BJ) single points of a neutral and its cation, with the neutral's Hartree–Fock orbitals and G0W0 levels, in PySCF (5 atoms): 26 s on 4 vCPUs (Intel Xeon)."]}